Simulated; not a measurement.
{"material": "amorphous SiO₂/largely crystalline HfO₂ with an oxide layer of 75% Sc and 25% Ti", "family": "dipole layers between amorphous silica and largely crystalline hafnia", "design": {"dopant": "Ti", "codopant": "Sc", "share": 75}, "added_cations_1e14_per_cm2": {"Sc": 5.44, "Ti": 1.81}, "method": "Learned potentials made this structure. NEP89 quenched the two films, and PET-MAD relaxed them, and then, with every mass set to 25 u, melted the middle of the stack at 5000 K, held it at 3200 K for 4.5 ps, cooled it to 1400 K in 9 ps and then to 100 K, and relaxed it. r²SCAN at 500 eV (PAW, Γ point, dipole correction) then relaxed it for up to 12 steps, towards 0.12 eV/Å. Atoms tagged 0 stayed where the potentials put them, and those tagged 2 moved as one body. The undoped stacks' and crystalline oxides' values were calculated beforehand in the DFT code, with the same PAW files. A threshold shift is the vacuum step of a blank, which is the same stack with a layer of HfO₂, less this stack's.", "check_against_measurements": "This method missed its check: for six elements, differences between mean shifts were 0.32 V off, where 0.25 was allowed and predicting no change gives 0.44. That supports a large change's direction, and not its size. The other quantities are unchecked. Measured with Sc alone, in other stacks: −0.05 V for a whole film of its oxide, with fixed charge taken out (Adachi et al., ECS Transactions 11(4), 157, 2007). Measured with Ti alone, in other stacks: about +0.25 V for 1 nm of its oxide (Maeng et al., Applied Physics Letters 96, 082905, 2010).", "limits": "There is no silicon channel, gate metal or fixed charge, and the layer was put at the interface by hand. The potentials have no explicit long-range electrostatics. PET-MAD's energies favour large dipoles more than r²SCAN's do, so it probably exaggerates differences between layers. The slab's free faces can set its gap. The melt's height is fixed by an assumed volume for each oxide, which the added thickness mostly repeats.", "note": "This is one small glass. Its step scatters from glass to glass by 0.6 to 1.2 V, depending on the layer, so only the mean of many is a prediction. A state's shares are as the DFT code divides it among the atoms, and another division would give other shares.", "zero_of_the_shifts": "The blank only adds HfO₂ to HfO₂, which should shift nothing, yet its vacuum step lies 0.26 ± 0.05 V from that of the stack with no layer, for an unknown cause. So the zero of these shifts is unsure by about that much, and those from the blank were mostly more negative than the measured ones. This layer's mean shift is negative from the blank and positive from the stack with no layer, so the calculation doesn't show which way it moves a threshold.", "threshold_shift_of_all_cells_V": {"mean": -0.134, "standard_error": 0.06, "cells": 128, "mean_from_the_stack_with_no_layer": 0.131}, "r2SCAN": {"vacuum_step_hafnia_less_silica_eV": 0.513, "slab_gap_eV": 2.619, "highest_filled_state_shares": {"O": 0.96, "Si": 0.0, "Hf": 0.04, "Sc": 0.0, "Ti": 0.0}, "lowest_empty_state_shares": {"O": 0.22, "Si": 0.01, "Hf": 0.01, "Sc": 0.02, "Ti": 0.74}, "threshold_shift_V": -1.28, "largest_force_left_eV_per_angstrom": 0.072, "dopants": {"Sc": {"effective_coordination_number": 4.5, "oxygen_bond_angstrom": 2.054, "share_of_its_oxygens_on_Si": 0.4, "share_of_its_oxygens_on_Hf": 0.64}, "Ti": {"effective_coordination_number": 3.77, "oxygen_bond_angstrom": 1.835, "share_of_its_oxygens_on_Si": 0.25, "share_of_its_oxygens_on_Hf": 0.75}}, "Si_O_Si_bridges": 42, "oxygens_on_one_Si": 12, "O_O_bonds": 0}, "structure_from_the_learned_potentials": {"cell_angstrom": [10.5, 10.5, 29.0], "elements": "O Si Si O O Si Si O O Si O O O O O O Si Si O O O O O Si O O O O O Si O O Si Si Si O O O O O Si O Si O O Si O Si O O O O O O Si Si Si O Si O Si O O O O O Si Si Si O O O O O Hf O O O O O Hf O Hf O Hf O O O O Hf O O O O O Hf O Hf Hf O Hf O O Hf Hf O O O O Hf O O Hf O O Hf Hf O Hf Hf O Hf Hf O O O Hf O O O O Hf O Hf O O Hf Hf O O O O O O Sc Ti O Ti O Sc O O Sc O O O O O O Sc Sc O Sc O O", "tags": "100010010110110111110011000011111010011100101100100110011100101100100111222212212121221211222221122221211212112212211212111111212112211222111111111111111111111111111", "positions_angstrom": [[9.905, 4.458, 9.454], [0.858, 0.258, 6.641], [0.683, 7.931, 6.293], [0.767, 7.976, 7.923], [3.962, 2.211, 10.989], [5.648, 7.048, 6.548], [1.409, 3.101, 6.706], [0.758, 0.252, 17.31], [6.904, 7.275, 5.495], [4.947, 8.427, 13.164], [1.219, 3.652, 14.931], [8.52, 2.298, 8.168], [5.553, 9.613, 14.03], [5.728, 0.159, 11.491], [2.857, 6.079, 8.013], [3.596, 8.792, 12.322], [1.441, 4.411, 13.502], [4.987, 1.029, 10.349], [10.338, 7.221, 10.402], [1.977, 9.115, 10.197], [10.346, 3.455, 6.448], [1.143, 9.414, 5.759], [0.501, 2.163, 10.321], [9.799, 1.032, 10.716], [4.306, 6.373, 5.892], [8.108, 4.556, 6.947], [7.948, 8.412, 7.58], [8.141, 2.042, 5.695], [8.073, 9.457, 11.898], [7.454, 2.463, 9.36], [8.665, 5.676, 11.506], [2.922, 6.881, 10.623], [4.069, 3.746, 11.602], [8.178, 8.204, 5.959], [6.617, 9.322, 11.213], [1.36, 10.481, 8.164], [1.685, 6.778, 5.765], [3.928, 0.203, 9.525], [6.604, 9.201, 9.603], [1.272, 8.028, 12.609], [8.206, 0.493, 6.249], [6.148, 6.028, 7.696], [6.508, 3.196, 13.516], [6.993, 0.261, 7.344], [9.193, 6.476, 13.824], [2.412, 8.154, 11.452], [1.627, 2.932, 8.293], [8.802, 3.104, 6.772], [10.193, 10.136, 9.898], [5.395, 8.51, 7.277], [6.852, 3.969, 9.198], [8.38, 1.798, 10.524], [4.183, 4.724, 10.274], [9.749, 0.4, 6.763], [2.838, 5.842, 6.419], [0.752, 3.576, 9.533], [9.43, 5.942, 10.082], [5.467, 3.798, 12.382], [6.639, 9.308, 8.012], [1.596, 1.596, 6.073], [9.015, 5.084, 12.991], [2.412, 4.269, 6.133], [5.969, 8.013, 11.956], [6.078, 1.67, 9.38], [9.667, 7.594, 5.77], [8.064, 9.692, 5.254], [2.975, 5.623, 9.633], [0.899, 9.18, 9.014], [7.376, 5.182, 8.264], [8.269, 6.265, 9.029], [10.486, 4.356, 12.756], [1.732, 4.691, 10.107], [4.672, 6.484, 21.935], [4.342, 8.234, 23.746], [3.193, 9.984, 23.32], [7.151, 4.734, 23.699], [9.409, 8.576, 16.543], [9.595, 8.237, 23.743], [7.193, 9.988, 21.74], [1.303, 3.594, 17.642], [0.53, 1.234, 22.213], [8.466, 5.065, 18.935], [5.786, 4.733, 22.221], [9.218, 2.406, 17.189], [3.196, 2.984, 23.317], [1.898, 4.74, 23.696], [4.307, 7.243, 14.141], [7.199, 6.478, 21.738], [3.7, 2.848, 18.903], [3.013, 10.291, 16.772], [4.669, 2.984, 21.926], [4.668, 9.987, 21.935], [9.921, 6.488, 21.93], [1.897, 1.234, 23.686], [9.594, 4.74, 23.746], [0.937, 10.039, 19.35], [2.192, 9.402, 14.972], [8.449, 6.484, 23.323], [5.784, 1.236, 22.224], [9.592, 1.23, 23.741], [8.448, 2.985, 23.328], [6.169, 1.059, 20.054], [1.944, 2.988, 21.733], [1.763, 3.146, 19.544], [4.495, 2.791, 16.444], [7.2, 2.985, 21.741], [0.324, 6.168, 17.448], [9.92, 2.988, 21.937], [0.86, 1.448, 20.029], [9.154, 10.43, 16.953], [9.914, 9.984, 21.925], [7.153, 8.234, 23.691], [7.466, 9.687, 19.656], [1.944, 9.981, 21.732], [1.948, 6.484, 21.733], [6.076, 9.67, 16.027], [6.833, 6.443, 19.528], [4.338, 1.239, 23.745], [1.722, 5.167, 16.36], [3.196, 6.483, 23.321], [5.631, 3.135, 14.876], [8.463, 0.344, 13.595], [5.57, 2.865, 19.534], [7.787, 4.227, 13.532], [5.848, 4.721, 20.156], [9.335, 10.299, 19.038], [0.535, 4.738, 22.218], [4.882, 0.76, 16.649], [1.901, 8.236, 23.69], [7.168, 9.94, 17.737], [0.558, 8.144, 19.988], [8.448, 9.984, 23.322], [7.15, 1.238, 23.7], [10.141, 6.438, 19.257], [6.053, 8.263, 20.091], [4.341, 4.73, 23.74], [0.534, 8.238, 22.215], [5.782, 8.236, 22.221], [9.745, 9.179, 13.759], [8.459, 7.684, 19.34], [2.589, 7.05, 16.167], [2.761, 9.952, 18.659], [8.349, 5.009, 16.192], [2.712, 1.764, 16.123], [9.608, 7.907, 12.34], [2.48, 7.63, 14.5], [2.734, 3.993, 12.568], [8.151, 3.87, 17.477], [2.08, 0.512, 12.221], [0.65, 2.128, 16.278], [6.678, 7.684, 15.694], [6.297, 3.163, 17.694], [0.924, 10.366, 13.64], [7.179, 1.795, 13.156], [10.174, 0.958, 14.908], [0.678, 4.78, 20.057], [7.746, 0.213, 15.428], [3.691, 4.7, 16.455], [9.97, 0.886, 12.292], [4.843, 6.786, 16.364], [8.53, 7.018, 15.771], [5.844, 6.289, 17.891], [2.29, 0.834, 10.423], [1.663, 5.881, 14.187], [4.392, 8.746, 16.654]]}, "structure_after_r2SCAN": {"cell_angstrom": [10.5, 10.5, 29.0], "elements": "O Si Si O O Si Si O O Si O O O O O O Si Si O O O O O Si O O O O O Si O O Si Si Si O O O O O Si O Si O O Si O Si O O O O O O Si Si Si O Si O Si O O O O O Si Si Si O O O O O Hf O O O O O Hf O Hf O Hf O O O O Hf O O O O O Hf O Hf Hf O Hf O O Hf Hf O O O O Hf O O Hf O O Hf Hf O Hf Hf O Hf Hf O O O Hf O O O O Hf O Hf O O Hf Hf O O O O O O Sc Ti O Ti O Sc O O Sc O O O O O O Sc Sc O Sc O O", "tags": "100010010110110111110011000011111010011100101100100110011100101100100111222212212121221211222221122221211212112212211212111111212112211222111111111111111111111111111", "positions_angstrom": [[9.967, 4.44, 9.386], [0.858, 0.258, 6.641], [0.683, 7.931, 6.293], [0.767, 7.976, 7.923], [4.031, 2.124, 10.973], [5.648, 7.048, 6.548], [1.409, 3.101, 6.706], [1.154, -0.15, 17.229], [6.904, 7.275, 5.495], [5.069, 8.299, 13.093], [1.507, 3.356, 14.93], [8.52, 2.298, 8.168], [5.703, 9.417, 14.031], [5.825, 0.107, 11.513], [2.857, 6.079, 8.013], [3.787, 8.763, 12.192], [1.569, 4.202, 13.544], [5.068, 0.946, 10.363], [10.38, 7.192, 10.341], [2.018, 9.063, 10.156], [10.346, 3.455, 6.448], [1.143, 9.414, 5.759], [0.581, 2.153, 10.336], [9.872, 1.032, 10.74], [4.306, 6.373, 5.892], [8.108, 4.556, 6.947], [7.948, 8.412, 7.58], [8.141, 2.042, 5.695], [8.202, 9.421, 11.866], [7.5, 2.476, 9.397], [8.849, 5.551, 11.509], [3.076, 6.859, 10.567], [4.168, 3.644, 11.595], [8.178, 8.204, 5.959], [6.733, 9.284, 11.214], [1.36, 10.481, 8.164], [1.685, 6.778, 5.765], [4.022, 0.133, 9.507], [6.665, 9.202, 9.597], [1.438, 7.916, 12.553], [8.206, 0.493, 6.249], [6.148, 6.028, 7.696], [6.648, 3.063, 13.507], [6.993, 0.261, 7.344], [9.378, 6.326, 13.826], [2.556, 8.125, 11.4], [1.627, 2.932, 8.293], [8.802, 3.104, 6.772], [10.234, 10.136, 9.9], [5.395, 8.51, 7.277], [6.852, 3.969, 9.198], [8.476, 1.844, 10.543], [4.233, 4.634, 10.267], [9.749, 0.4, 6.763], [2.838, 5.842, 6.419], [0.806, 3.566, 9.554], [9.488, 5.899, 10.049], [5.573, 3.633, 12.374], [6.639, 9.308, 8.012], [1.596, 1.596, 6.073], [9.158, 4.944, 13.003], [2.412, 4.269, 6.133], [6.131, 7.926, 11.9], [6.156, 1.64, 9.428], [9.667, 7.594, 5.77], [8.064, 9.692, 5.254], [3.046, 5.577, 9.63], [0.899, 9.18, 9.014], [7.376, 5.182, 8.264], [8.275, 6.235, 9.061], [10.597, 4.151, 12.828], [1.777, 4.69, 10.128], [5.326, 6.002, 21.889], [4.996, 7.751, 23.7], [3.847, 9.502, 23.274], [7.805, 4.252, 23.653], [9.775, 8.187, 16.361], [10.249, 7.754, 23.697], [7.847, 9.505, 21.694], [1.739, 3.188, 17.642], [1.184, 0.752, 22.167], [8.968, 4.606, 18.917], [6.44, 4.251, 22.175], [9.629, 1.984, 17.216], [3.85, 2.501, 23.271], [2.552, 4.257, 23.65], [4.443, 7.043, 13.978], [7.853, 5.996, 21.692], [4.218, 2.428, 18.813], [3.381, 9.966, 16.722], [5.323, 2.502, 21.881], [5.322, 9.504, 21.889], [10.575, 6.005, 21.884], [2.551, 0.752, 23.64], [10.248, 4.257, 23.7], [1.349, 9.604, 19.271], [2.441, 9.117, 14.949], [9.103, 6.002, 23.277], [6.438, 0.754, 22.178], [10.246, 0.748, 23.695], [9.102, 2.503, 23.282], [6.753, 0.594, 19.984], [2.598, 2.506, 21.687], [2.277, 2.682, 19.514], [4.848, 2.464, 16.523], [7.854, 2.502, 21.696], [0.808, 5.796, 17.548], [10.574, 2.506, 21.892], [1.379, 0.988, 19.986], [9.536, 10.027, 16.857], [10.568, 9.502, 21.879], [7.807, 7.751, 23.646], [7.929, 9.261, 19.59], [2.598, 9.499, 21.687], [2.602, 6.001, 21.687], [6.411, 9.343, 15.981], [7.342, 5.992, 19.46], [4.992, 0.756, 23.7], [2.092, 4.809, 16.404], [3.85, 6.001, 23.275], [5.838, 2.975, 14.892], [8.684, 0.237, 13.583], [6.082, 2.4, 19.509], [7.866, 4.163, 13.501], [6.412, 4.25, 20.091], [9.777, 9.845, 18.939], [1.189, 4.256, 22.173], [5.26, 0.428, 16.646], [2.555, 7.754, 23.644], [7.58, 9.456, 17.658], [1.095, 7.703, 19.952], [9.102, 9.501, 23.276], [7.804, 0.756, 23.655], [10.638, 5.993, 19.353], [6.584, 7.794, 20.045], [4.995, 4.248, 23.694], [1.188, 7.755, 22.169], [6.436, 7.753, 22.175], [9.93, 9.061, 13.652], [8.972, 7.218, 19.273], [2.948, 6.715, 16.202], [3.183, 9.619, 18.6], [8.863, 4.594, 16.145], [3.091, 1.446, 16.101], [9.751, 7.755, 12.322], [2.693, 7.333, 14.586], [2.837, 3.88, 12.545], [8.605, 3.469, 17.458], [2.213, 0.386, 12.171], [1.03, 1.775, 16.282], [6.934, 7.353, 15.527], [6.755, 2.758, 17.666], [1.166, 10.111, 13.614], [7.373, 1.683, 13.17], [10.469, 0.685, 14.905], [1.243, 4.305, 20.04], [8.052, -0.06, 15.414], [4.067, 4.411, 16.529], [10.13, 0.864, 12.293], [5.221, 6.441, 16.343], [8.742, 6.626, 15.83], [6.463, 5.926, 17.732], [2.365, 0.777, 10.39], [1.791, 5.658, 14.252], [4.734, 8.392, 16.608]]}, "run_times": ["melt and quench of 2 cells with the learned potential PET-MAD, 64 runs (165 atoms): 2,443 to 5,454 s each on 4 vCPUs (AMD EPYC, Intel Xeon).", "r²SCAN relaxation, 128 runs (165 atoms): 82 to 1,142 s each on 16 vCPUs (AMD EPYC, Intel Xeon).", "HSE06 single point, 4 runs (165 atoms): 401 to 666 s each on 16 vCPUs (AMD EPYC)."]}